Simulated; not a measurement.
{"formula": "K2NiVSe4", "space_group": "Fddd", "property": "relaxed structure and formation energy", "method": {"name": "r²SCAN+rVV10", "program": "dft"}, "notes": ["A learned potential took the relaxation's first steps, and DFT finished it. No distortion of lower symmetry was looked for, except any that an order of spins or orbitals brings, so the crystal may be unstable against one.", "The hull is built from a list of measured and predicted phases of these elements, in the same method. Most of those were relaxed by a learned potential and then loosely by DFT, which in a few left the potential's cell as it was.", "In our tests the cohesive energies of 22 transition metals missed by 0.4 eV per atom on average, and a compound carries its elements' errors in proportion.", "Our list of phases has no other structure of this formula, so none was compared.", "r²SCAN's large moments can open a gap in a chalcogenide or pnictide of Fe, Co or Ni that is really a metal, as FeSe is, though a real gap may also be over twice as wide.", "r²SCAN+rVV10 can choose the wrong magnetic order, or give one to a crystal that really has none."], "structure": {"origin_choice": 2, "cell": {"a": 5.508, "b": 13.255, "c": 23.218}, "sites": [["K", "16g", 0.125, 0.125, 0.3039], ["Ni", "8a", 0.125, 0.125, 0.125], ["V", "8b", 0.125, 0.125, 0.625], ["Se", "32h", 0.1195, 0.273, 0.8194]], "relaxed_in": "r²SCAN+rVV10", "before_relaxation": {"source": "a calculated one from the Alexandria database", "space_group": "Fddd", "origin_choice": 2, "cell": {"a": 5.578, "b": 13.594, "c": 23.481}, "sites": [["K", "16g", 0.125, 0.125, 0.3046], ["Ni", "8a", 0.125, 0.125, 0.125], ["V", "8b", 0.125, 0.125, 0.625], ["Se", "32h", 0.1205, 0.2757, 0.8193]]}}, "values": {"formation_energy_eV_per_atom": -1.014, "energy_above_hull_meV_per_atom": 5, "cohesive_energy_eV_per_atom": 3.83, "band_gap_eV": 0.33, "gap_is_direct": false, "least_direct_gap_eV": 0.52, "density_g_per_cm3": 3.95, "volume_Å3_per_atom": 26.49, "magnetic_order": "antiferromagnetic", "kind_of_order_is_decided_in_this_method": true, "net_moment_μB_per_formula_unit": 0.0, "dimensions_of_bonding": 3, "is_polar": false, "nearest_neighbours_Å": {"V–Se": 2.3, "Ni–Se": 2.34, "K–Se": 3.38}, "neighbours": {"K": "8 Se at 3.38 to 3.54 Å", "Ni": "4 Se at 2.34 Å and 2 V at 2.75 Å [NiSe₄ tetrahedron, angles 106 to 113°]", "V": "4 Se at 2.30 Å and 2 Ni at 2.75 Å [VSe₄ tetrahedron]", "Se": "1 V at 2.30 Å, 1 Ni at 2.34 Å (V–Se–Ni 73°) and 4 K at 3.38 to 3.54 Å"}, "shortest_distances_of_other_pairs_Å": {"K–Ni": 3.95, "K–V": 3.95}, "lowest_mixture_of_other_formulas": [{"formula": "K3VSe4", "space_group": "Pnma", "share_of_atoms": 0.667, "formation_energy_eV_per_atom": -1.254, "structure_is_from": "Alexandria"}, {"formula": "NiSe", "space_group": "P6_3/mmc", "share_of_atoms": 0.167, "formation_energy_eV_per_atom": -0.36, "structure_is_from": "the Materials Project"}, {"formula": "V3Se4", "space_group": "C2/m", "share_of_atoms": 0.097, "formation_energy_eV_per_atom": -1.055, "structure_is_from": "the Materials Project"}, {"formula": "Ni3Se2", "space_group": "R32", "share_of_atoms": 0.069, "formation_energy_eV_per_atom": -0.295, "structure_is_from": "the Materials Project"}], "energy_above_that_mixture_meV_per_atom": 5}, "notes_on_the_results": {"notes": ["Through its 4 Se, Ni shares edges with 2 V. Through its 4 Se, V shares edges with 2 Ni. That count leaves out K.", "The formation energy is relative to bcc K, ferromagnetic fcc Ni, bcc V and trigonal Se.", "The relaxed crystal is itself among the listed phases, one from Alexandria.", "The band gap is indirect, from the zone-boundary point k = (0.5, 0.5, 0.5) to the zone-boundary point k = (0, 0, 1). The least direct gap lies at the zone-boundary point k = (0, 0, 1). Here k is in the reciprocal axes of the conventional cell."], "on_the_method": {"known_error": "On compounds with a large volume per atom in our tests, it missed measured formation enthalpies by 0.06 eV per atom and volumes by 1.7% on average. Its competing phases and elements may have used any of our builds. Put on one zero, their energies agreed within 0.13 meV per atom in nine of ten, but about one magnetic run in fifty ended in another state."}}, "run_times": {"relaxation_and_ground_state": ["The learned potential PET-OMat, first guess at the structure, which DFT may not use (16 atoms): 11 s on 4 vCPUs (AMD EPYC).", "r²SCAN+rVV10 single point, 2 runs (16 atoms): 22 s (48 k-points, light settings) and 39 s (20 k-points, spin-polarised) on 4 vCPUs (Intel Xeon).", "r²SCAN+rVV10 single point, 9 runs (spin-polarised): from 14 s (16 atoms, 48 k-points, light settings) to 70 s (32 atoms, 36 k-points, light settings) on 16 vCPUs (Intel Xeon), summing to 5.3 min.", "r²SCAN+rVV10 relaxation (16 atoms, 48 k-points, spin-polarised, 6 steps): 35 s on 16 vCPUs (Intel Xeon).", "r²SCAN+rVV10 single point with band energies, 2 runs (16 atoms, 120 k-points, spin-polarised): 61 s (bands at 21 k-points) and 70 s (bands at 74 k-points) on 16 vCPUs (Intel Xeon).", "Together these used 2.2 vCPU-hours."]}}